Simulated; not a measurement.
{"formula": "C8H7NdO9", "space_group": "P-1", "property": "band gap under pressure", "method": {"name": "r²SCAN+rVV10, from cells of slightly less and more volume with the shape and atoms relaxed, at 0 K", "program": "our DFT code", "known_error": "In our tests of r²SCAN on nine mostly stiff crystals without moments, the gap's dE/d ln V was on average 1.0 eV from the measured one and its dE/dP 7 meV per GPa, though a soft crystal's error per GPa can be many times that; none of those tests used our PAW files with 4f in the core."}, "notes": ["With 4f held in the core, the band edges are those of the other electrons, and the real crystal may have a 4f level between them.", "The remaining notes are on the crystal's structure and ground state.", "Nd is calculated as trivalent, with its 4f electrons held in the core, so their moment and levels are left out. Its PAW file is pslibrary's, regenerated with an added f projector that was set by agreement with VASP.", "The gap in r²SCAN+rVV10 is usually too narrow, but the 4f levels that are left out, above all Pr's and Tb's, can really lie inside a wide gap, and make the real one narrower still."], "caution": "Some of these results are doubtful; see the notes after them.", "structure": {"cell": {"a": 7.014, "b": 7.972, "c": 9.227, "alpha": 67.77, "beta": 86.26, "gamma": 83.59}, "sites": [["Nd", "2i", 0.2463, 0.0058, 0.3669], ["H", "2i", 0.0445, 0.6765, 0.2444], ["H", "2i", 0.2355, 0.6988, 0.038], ["H", "2i", 0.253, 0.4578, 0.9045], ["H", "2i", 0.3307, 0.0879, 0.8633], ["H", "2i", 0.3571, 0.4457, 0.5848], ["H", "2i", 0.4205, 0.7712, 0.7249], ["H", "2i", 0.422, 0.358, 0.1704], ["C", "2i", 0.0331, 0.1964, 0.9981], ["C", "2i", 0.0818, 0.2897, 0.8274], ["C", "2i", 0.1126, 0.6455, 0.7027], ["C", "2i", 0.2001, 0.4557, 0.7961], ["C", "2i", 0.2353, 0.1257, 0.6405], ["C", "2i", 0.2558, 0.1968, 0.7667], ["C", "2i", 0.3585, 0.3748, 0.712], ["C", "2i", 0.4383, 0.6578, 0.234], ["O", "2i", 0.0624, 0.3122, 0.2822], ["O", "2i", 0.0754, 0.0967, 0.6047], ["O", "2i", 0.1401, 0.7773, 0.9506], ["O", "2i", 0.1587, 0.102, 0.0896], ["O", "2i", 0.2319, 0.7511, 0.6148], ["O", "2i", 0.3232, 0.7563, 0.2853], ["O", "2i", 0.388, 0.0993, 0.5668], ["O", "2i", 0.3939, 0.5933, 0.1367], ["O", "2i", 0.4678, 0.2288, 0.2166]], "relaxed_in": "r²SCAN+rVV10", "starting_structure": "a measured one from the Crystallography Open Database"}, "values": {"gap_slope_with_pressure_meV_per_GPa": null, "gap_slope_with_log_volume_eV": null, "least_direct_gap_slope_with_log_volume_eV": 1.12, "hydrostatic_bulk_modulus_GPa": 38.7}, "ground_state": {"method": "r²SCAN+rVV10", "program": "our DFT code", "energy_above_hull_meV_per_atom": 126, "band_gap_eV": 4.77, "magnetic_order_without_4f_moments": "none"}, "notes_on_the_results": {"notes": ["With 2% less and more volume (steps of 0.02 in ln V), and the shape and atoms relaxed, the pressure changes by +0.81 and −0.74 GPa, which is a bulk modulus of 38.7 GPa. Each 1% of volume changes a by 0.30%, b by 0.34% and c by 0.31%, and the angles too.", "The r²SCAN+rVV10 gap changes by −16 meV when squeezed and by +25 meV when stretched. Those make no single slope. The squeezed side alone gives a dE/d ln V of 0.82 eV and the stretched side 1.25, and neither counts as a result.", "The least direct gap changes by −19 meV when squeezed and by +26 meV when stretched, so its dE/d ln V is 1.12 eV and its dE/dP is −29.0 meV per GPa."]}, "run_times": {"this_property": ["Our DFT code, r²SCAN+rVV10 relaxation in a fixed cell, 11 runs (50 atoms, 96 k-points): from 81 s (5 steps) to 5.7 min (7 steps) on 16 vCPUs (Intel Xeon), summing to 29 min.", "Our DFT code, r²SCAN+rVV10 single point with band energies, 3 runs (50 atoms, 24 k-points): from 23 s (bands at 52 k-points) to 41 s (bands at 79 k-points) on 16 vCPUs (Intel Xeon), summing to 92 s.", "Together these used 8.1 vCPU-hours."]}}